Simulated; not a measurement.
{"material": "amorphous SiO₂/largely crystalline HfO₂ with an oxide layer of 50% Ra and 50% Zr", "family": "dipole layers between amorphous silica and largely crystalline hafnia", "design": {"dopant": "Zr", "codopant": "Ra", "share": 50}, "added_cations_1e14_per_cm2": {"Ra": 3.63, "Zr": 3.63}, "method": "Learned potentials made this structure. NEP89 quenched the two films, and PET-MAD relaxed them, and then, with every mass set to 25 u, melted the middle of the stack at 5000 K, held it at 3200 K for 4.5 ps, cooled it to 1400 K in 9 ps and then to 100 K, and relaxed it. r²SCAN at 500 eV (PAW, Γ point, dipole correction) then relaxed it for up to 12 steps, towards 0.12 eV/Å. Atoms tagged 0 stayed where the potentials put them, and those tagged 2 moved as one body. The undoped stacks' and crystalline oxides' values were calculated beforehand in the DFT code, with the same PAW files. A threshold shift is the vacuum step of a blank, which is the same stack with a layer of HfO₂, less this stack's.", "check_against_measurements": "This method missed its check: for six elements, differences between mean shifts were 0.32 V off, where 0.25 was allowed and predicting no change gives 0.44. That supports a large change's direction, and not its size. The other quantities are unchecked. No measured shift was compared for Ra. No measured shift was compared for Zr.", "limits": "There is no silicon channel, gate metal or fixed charge, and the layer was put at the interface by hand. The potentials have no explicit long-range electrostatics. PET-MAD's energies favour large dipoles more than r²SCAN's do, so it probably exaggerates differences between layers. The slab's free faces can set its gap. The melt's height is fixed by an assumed volume for each oxide, which the added thickness mostly repeats.", "note": "This is one small glass. Its step scatters from glass to glass by 0.6 to 1.2 V, depending on the layer, so only the mean of many is a prediction. A state's shares are as the DFT code divides it among the atoms, and another division would give other shares.", "zero_of_the_shifts": "The blank only adds HfO₂ to HfO₂, which should shift nothing, yet its vacuum step lies 0.26 ± 0.05 V from that of the stack with no layer, for an unknown cause. So the zero of these shifts is unsure by about that much, and those from the blank were mostly more negative than the measured ones.", "threshold_shift_of_all_cells_V": {"mean": -0.737, "standard_error": 0.071, "cells": 128, "mean_from_the_stack_with_no_layer": -0.472}, "r2SCAN": {"vacuum_step_hafnia_less_silica_eV": -1.625, "slab_gap_eV": 3.707, "highest_filled_state_shares": {"O": 0.93, "Si": 0.03, "Hf": 0.0, "Zr": 0.0, "Ra": 0.04}, "lowest_empty_state_shares": {"O": 0.39, "Si": 0.0, "Hf": 0.61, "Zr": 0.0, "Ra": 0.0}, "threshold_shift_V": 0.627, "largest_force_left_eV_per_angstrom": 0.151, "dopants": {"Ra": {"effective_coordination_number": 5.89, "oxygen_bond_angstrom": 2.824, "share_of_its_oxygens_on_Si": 0.38, "share_of_its_oxygens_on_Hf": 0.5}, "Zr": {"effective_coordination_number": 4.69, "oxygen_bond_angstrom": 2.047, "share_of_its_oxygens_on_Si": 0.25, "share_of_its_oxygens_on_Hf": 0.5}}, "Si_O_Si_bridges": 45, "oxygens_on_one_Si": 6, "O_O_bonds": 0}, "structure_from_the_learned_potentials": {"cell_angstrom": [10.5, 10.5, 30.0], "elements": "O O Si Si Si Si O Si O O O Si O O O O O O O O Si Si Si Si O O O O O O O Si O O O O O O Si O Si O O O Si Si Si Si O O Si Si Si O O O Si O O O O O O Si Si Si O O O O O O Hf O O O Hf O Hf O O Hf Hf O Hf O O O O Hf O Hf Hf O O O O O O O O O O O O O O O O Hf O O Hf Hf O Hf O O O O Hf Hf Hf O Hf Hf Hf Hf O O O O O O Hf O O O O Hf Hf O O Hf O Zr O Ra O O O O Ra O Zr Zr O Ra O O O O Ra Zr", "tags": "01000011111001110101001001000010001001101101101111101111101100010011000011211122222122212221112211222121211111121222211212121221121122211211212111111111111111111111", "positions_angstrom": [[1.488, 1.186, 7.07], [3.617, 1.285, 10.186], [5.208, 3.607, 6.414], [2.001, 6.512, 8.635], [0.108, 1.765, 7.764], [2.524, 10.424, 6.844], [10.34, 6.491, 10.975], [7.906, 1.429, 12.292], [2.19, 3.531, 14.134], [0.977, 0.402, 11.417], [7.416, 2.936, 12.572], [10.142, 4.735, 8.064], [2.964, 9.984, 8.363], [6.592, 0.642, 11.74], [4.933, 9.567, 10.288], [8.468, 0.798, 13.668], [0.076, 7.246, 5.27], [9.668, 9.349, 12.58], [6.92, 10.474, 6.282], [9.054, 9.05, 14.994], [5.449, 0.636, 6.616], [6.545, 5.991, 6.555], [4.369, 5.337, 11.702], [3.738, 6.014, 6.279], [5.057, 3.62, 8.03], [6.608, 3.838, 10.136], [7.717, 6.801, 5.8], [5.443, 2.107, 5.937], [2.614, 6.814, 5.446], [1.752, 9.341, 5.912], [2.293, 6.823, 10.185], [5.653, 4.68, 9.093], [9.348, 0.839, 7.255], [1.266, 7.563, 7.638], [4.673, 5.461, 10.118], [9.539, 5.99, 7.244], [3.376, 6.123, 7.864], [3.964, 6.677, 12.464], [9.01, 5.836, 10.385], [9.103, 8.836, 6.385], [6.085, 9.584, 11.432], [0.338, 1.883, 9.36], [10.342, 3.314, 7.284], [9.146, 1.565, 11.25], [6.988, 4.198, 11.676], [9.23, 7.217, 6.199], [1.88, 4.076, 12.645], [9.632, 10.166, 13.966], [3.298, 4.094, 11.849], [9.223, 4.566, 9.398], [0.218, 1.799, 10.948], [4.172, 0.146, 9.241], [1.324, 6.788, 11.487], [8.147, 5.324, 11.646], [8.399, 7.051, 9.524], [1.412, 8.347, 11.959], [0.285, 9.416, 11.454], [7.96, 9.428, 8.479], [0.895, 3.022, 11.815], [7.438, 8.845, 10.996], [6.523, 4.466, 5.988], [3.907, 4.44, 5.851], [3.986, 0.092, 6.096], [8.453, 8.638, 9.768], [1.427, 7.761, 6.022], [8.323, 10.082, 7.053], [5.466, 9.038, 12.815], [1.429, 5.649, 12.66], [5.176, 6.732, 6.088], [1.083, 5.178, 8.675], [6.45, 5.825, 8.206], [5.37, 0.556, 8.236], [7.263, 2.134, 20.648], [3.574, 5.858, 18.898], [7.423, 4.305, 22.908], [0.359, 0.506, 19.096], [5.652, 10.007, 19.249], [9.24, 5.648, 21.034], [7.424, 8.086, 24.286], [0.428, 6.839, 22.705], [3.923, 4.311, 22.917], [5.674, 5.421, 23.191], [3.921, 8.089, 24.292], [4.193, 5.748, 15.208], [5.674, 0.177, 23.199], [0.423, 4.31, 22.917], [9.173, 1.54, 24.679], [5.715, 4.804, 12.461], [2.172, 1.545, 24.686], [3.923, 2.841, 24.31], [5.673, 1.542, 24.677], [0.431, 7.045, 20.582], [9.204, 9.643, 19.483], [5.459, 3.006, 20.817], [2.173, 9.237, 24.723], [2.173, 3.989, 24.73], [2.314, 3.006, 20.423], [0.353, 3.238, 18.934], [9.17, 3.985, 24.728], [0.426, 9.564, 22.907], [3.916, 1.592, 22.724], [7.111, 8.754, 19.738], [2.172, 6.794, 24.67], [3.843, 0.704, 18.936], [7.422, 1.587, 22.722], [2.149, 0.482, 21.054], [6.332, 7.886, 15.375], [5.702, 6.253, 20.89], [8.087, 6.199, 18.809], [7.608, 6.972, 20.591], [8.625, 9.137, 17.602], [3.911, 6.84, 22.706], [2.159, 9.71, 19.437], [0.425, 8.087, 24.291], [5.675, 9.233, 24.718], [2.173, 0.183, 23.204], [7.423, 9.56, 22.9], [9.275, 8.219, 20.906], [0.502, 0.261, 14.493], [3.921, 9.564, 22.907], [3.753, 10.356, 16.437], [0.423, 2.84, 24.311], [3.919, 1.844, 20.686], [9.174, 6.79, 24.659], [0.349, 1.901, 20.562], [9.173, 5.421, 23.191], [2.173, 5.427, 23.195], [3.79, 6.935, 20.565], [5.623, 0.429, 21.057], [5.676, 3.987, 24.729], [9.132, 3.029, 20.732], [2.127, 8.198, 20.824], [5.671, 6.793, 24.657], [0.425, 1.592, 22.724], [7.423, 2.838, 24.307], [2.103, 5.648, 21.016], [9.118, 0.512, 21.019], [9.172, 9.23, 24.716], [0.436, 5.802, 18.895], [9.139, 4.438, 19.146], [9.175, 0.177, 23.2], [3.607, 8.98, 15.014], [7.421, 6.834, 22.703], [2.026, 4.547, 19.114], [7.17, 1.005, 18.923], [4.744, 7.593, 14.15], [0.423, 8.504, 19.037], [3.505, 0.953, 12.586], [7.642, 1.017, 16.165], [8.821, 3.667, 17.13], [3.535, 1.615, 15.633], [2.147, 9.725, 17.348], [0.48, 7.712, 16.429], [2.481, 4.002, 17.164], [3.7, 3.816, 15.66], [7.177, 2.569, 17.314], [5.566, 9.87, 17.178], [5.824, 6.123, 17.398], [7.266, 3.588, 19.142], [9.995, 9.125, 10.076], [4.159, 8.618, 19.433], [5.561, 3.513, 16.54], [0.468, 1.956, 16.445], [7.434, 9.537, 16.126]]}, "structure_after_r2SCAN": {"cell_angstrom": [10.5, 10.5, 30.0], "elements": "O O Si Si Si Si O Si O O O Si O O O O O O O O Si Si Si Si O O O O O O O Si O O O O O O Si O Si O O O Si Si Si Si O O Si Si Si O O O Si O O O O O O Si Si Si O O O O O O Hf O O O Hf O Hf O O Hf Hf O Hf O O O O Hf O Hf Hf O O O O O O O O O O O O O O O O Hf O O Hf Hf O Hf O O O O Hf Hf Hf O Hf Hf Hf Hf O O O O O O Hf O O O O Hf Hf O O Hf O Zr O Ra O O O O Ra O Zr Zr O Ra O O O O Ra Zr", "tags": "01000011111001110101001001000010001001101101101111101111101100010011000011211122222122212221112211222121211111121222211212121221121122211211212111111111111111111111", "positions_angstrom": [[1.488, 1.186, 7.07], [3.593, 1.312, 10.146], [5.208, 3.607, 6.414], [2.001, 6.512, 8.635], [0.108, 1.765, 7.764], [2.524, 10.424, 6.844], [10.31, 6.612, 10.815], [7.808, 1.558, 12.338], [1.678, 3.603, 14.031], [0.778, 0.508, 11.62], [7.305, 3.057, 12.624], [10.142, 4.735, 8.064], [2.964, 9.984, 8.363], [6.51, 0.675, 11.91], [4.89, 9.61, 10.334], [8.51, 1.082, 13.717], [0.076, 7.246, 5.27], [9.578, 9.363, 12.848], [6.92, 10.474, 6.282], [8.01, 9.219, 14.841], [5.449, 0.636, 6.616], [6.545, 5.991, 6.555], [4.27, 5.358, 11.682], [3.738, 6.014, 6.279], [5.057, 3.62, 8.03], [6.618, 3.904, 10.164], [7.717, 6.801, 5.8], [5.443, 2.107, 5.937], [2.614, 6.814, 5.446], [1.752, 9.341, 5.912], [2.274, 6.939, 10.148], [5.653, 4.68, 9.093], [9.348, 0.839, 7.255], [1.266, 7.563, 7.638], [4.58, 5.385, 10.091], [9.539, 5.99, 7.244], [3.376, 6.123, 7.864], [3.775, 6.719, 12.347], [8.965, 5.898, 10.353], [9.103, 8.836, 6.385], [5.958, 9.622, 11.56], [0.278, 1.794, 9.361], [10.342, 3.314, 7.284], [8.973, 1.665, 11.207], [6.947, 4.32, 11.701], [9.23, 7.217, 6.199], [1.686, 4.152, 12.534], [9.155, 10.152, 14.195], [3.216, 4.106, 11.954], [9.198, 4.614, 9.386], [0.062, 1.84, 10.939], [4.172, 0.146, 9.241], [1.264, 6.903, 11.41], [8.166, 5.382, 11.663], [8.267, 7.111, 9.562], [1.293, 8.43, 11.968], [0.114, 9.503, 11.648], [7.96, 9.428, 8.479], [0.744, 3.15, 11.628], [7.305, 8.888, 11.074], [6.523, 4.466, 5.988], [3.907, 4.44, 5.851], [3.986, 0.092, 6.096], [8.328, 8.696, 9.844], [1.427, 7.761, 6.022], [8.323, 10.082, 7.053], [5.225, 9.119, 12.9], [1.299, 5.722, 12.522], [5.176, 6.732, 6.088], [1.083, 5.178, 8.675], [6.45, 5.825, 8.206], [5.37, 0.556, 8.236], [6.245, 2.362, 20.631], [2.538, 6.115, 18.924], [6.385, 4.585, 22.923], [-0.617, 0.756, 19.073], [4.621, 10.253, 19.215], [8.205, 5.897, 21.062], [6.386, 8.366, 24.302], [-0.61, 7.12, 22.721], [2.885, 4.591, 22.933], [4.636, 5.702, 23.206], [2.883, 8.369, 24.308], [3.391, 5.922, 15.155], [4.636, 0.458, 23.215], [-0.615, 4.59, 22.932], [8.135, 1.82, 24.695], [5.663, 4.966, 12.432], [1.134, 1.825, 24.702], [2.885, 3.121, 24.326], [4.635, 1.822, 24.692], [-0.609, 7.286, 20.595], [8.168, 9.895, 19.492], [4.45, 3.259, 20.808], [1.135, 9.517, 24.739], [1.135, 4.27, 24.746], [1.315, 3.257, 20.422], [-0.646, 3.477, 18.94], [8.132, 4.266, 24.744], [-0.612, 9.844, 22.922], [2.878, 1.872, 22.739], [6.103, 8.984, 19.682], [1.134, 7.075, 24.686], [2.84, 0.929, 19.019], [6.384, 1.868, 22.737], [1.112, 0.744, 21.086], [5.494, 7.958, 15.526], [4.681, 6.481, 20.917], [7.095, 6.425, 18.839], [6.583, 7.226, 20.595], [7.71, 9.466, 17.55], [2.873, 7.12, 22.722], [1.17, 9.923, 19.46], [-0.613, 8.367, 24.307], [4.637, 9.513, 24.734], [1.135, 0.463, 23.22], [6.385, 9.84, 22.916], [8.225, 8.47, 20.924], [-0.144, -0.115, 15.213], [2.883, 9.844, 22.923], [2.75, 10.415, 16.283], [-0.615, 3.12, 24.327], [2.911, 2.09, 20.703], [8.136, 7.07, 24.674], [-0.639, 2.136, 20.541], [8.135, 5.701, 23.206], [1.135, 5.707, 23.211], [2.768, 7.165, 20.592], [4.649, 0.69, 21.056], [4.638, 4.267, 24.745], [8.116, 3.264, 20.726], [1.104, 8.431, 20.843], [4.633, 7.073, 24.673], [-0.613, 1.872, 22.74], [6.385, 3.118, 24.323], [1.057, 5.89, 21.041], [8.108, 0.764, 21.023], [8.134, 9.511, 24.732], [-0.581, 6.044, 18.906], [8.112, 4.645, 19.137], [8.137, 0.457, 23.216], [2.96, 9.241, 14.702], [6.383, 7.114, 22.719], [1.01, 4.793, 19.106], [6.221, 1.2, 18.895], [4.102, 7.685, 14.142], [-0.613, 8.771, 19.112], [3.438, 1.052, 12.578], [6.542, 1.216, 15.954], [7.863, 3.82, 17.142], [2.624, 1.784, 15.763], [1.412, 9.616, 17.46], [-0.597, 7.968, 16.614], [1.515, 4.221, 17.171], [2.829, 3.976, 15.723], [6.234, 2.712, 17.266], [4.538, 10.061, 17.147], [4.824, 6.27, 17.557], [6.249, 3.789, 19.099], [9.812, 9.247, 10.272], [3.215, 8.857, 19.583], [4.656, 3.705, 16.56], [-0.444, 2.257, 16.44], [6.485, 9.726, 16.065]]}, "run_times": ["melt and quench of 2 cells with the learned potential PET-MAD, 64 runs (164 atoms): 1,951 to 5,797 s each on 4 vCPUs (AMD EPYC, Intel Xeon).", "r²SCAN relaxation, 128 runs (164 atoms): 260 to 1,866 s each on 16 vCPUs (AMD EPYC, Intel Xeon).", "HSE06 single point, 4 runs (164 atoms): 632 to 1,075 s each on 16 vCPUs (AMD EPYC, Intel Xeon)."]}